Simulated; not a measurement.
{"formula": "Rb2Cr2US6", "space_group": "C2/m", "property": "refractive index and optical absorption", "method": {"name": "r²SCAN+rVV10 by independent particles, moved to HSE06's gap, without excitons, local fields, phonons or spin–orbit coupling", "program": "dft", "known_error": "We have no test on magnets, and in our tests on 54 other crystals with direct gaps over 1.2 eV, it missed the refractive index measured below the gap by 3% on average."}, "notes": ["Spin–orbit coupling, which is left out, splits a partly filled f shell, and may change the gap and this spectrum markedly.", "HSE06 can open a false gap in a magnetic chalcogenide, pnictide or intermetallic compound of V, Cr, Fe, Co or Ni that is really a metal, or make a real gap far too wide: in one of our tests three times the measured one.", "The onsets share the error of HSE06's gap. We have no test on such magnets, and in our tests on four magnetic dioxides of actinides HSE06 missed the measured gap by 0.3 eV on average.", "Coordinates of k are in the reciprocal axes of the conventional cell.", "The remaining notes are on the crystal's structure and ground state.", "A partly filled 5f shell has several states in r²SCAN, and a calculation can end in one that is up to 0.1 eV per atom above the lowest, with another gap and another ranking of the magnetic orders.", "The ground state's moments on uranium are the spins alone, without the orbital moments that spin–orbit coupling brings. The real moments on uranium, and their order, may be quite different, or they may vanish.", "r²SCAN puts the filled 5f levels of uranium too high and the empty ones too low, so the real gap may be much wider than r²SCAN's.", "The ground state's two gaps alone don't show whether spin–orbit coupling has inverted the bands.", "r²SCAN+rVV10 can choose the wrong magnetic order, or give one to a crystal that really has none."], "caution": "Some of these results are doubtful; see the notes after them.", "values": {"refractive_index_at_long_wavelengths": 2.34, "electronic_permittivity": 5.45, "refractive_index_at_589_nm": 2.53, "refractive_index_at_589_nm_by_polarisation": {"perpendicular to the ab plane": 2.23, "along b": 2.62, "along a": 2.73}, "birefringence_at_long_wavelengths": 0.288, "birefringence_at_589_nm": 0.503, "abbe_number": null, "onset_of_direct_absorption_at_1_per_μm_eV": 1.98, "onset_above_band_gap_eV": 0.11, "onset_of_direct_absorption_at_10_per_μm_eV": 2.86, "direct_absorption_at_589_nm_per_μm": 1.4, "efficiency_of_an_ideal_solar_cell_0.5_μm_thick_by_direct_absorption_percent": 19.7}, "structure": {"cell": {"a": 6.288, "b": 11.134, "c": 8.019, "beta": 104.55}, "sites": [["Rb", "4g", 0, 0.1612, 0], ["Cr", "4h", 0, 0.3335, 0.5], ["U", "2c", 0, 0, 0.5], ["S", "4i", 0.3066, 0, 0.3204], ["S", "8j", 0.2353, 0.1808, 0.6767]], "relaxed_in": "r²SCAN+rVV10", "starting_structure": "a calculated one from the Alexandria database"}, "ground_state": {"method": "r²SCAN+rVV10", "program": "dft", "energy_above_hull_meV_per_atom": 25, "magnetic_order": "ferromagnetic", "kind_of_order_is_decided_in_this_method": false}, "notes_on_the_results": {"notes": ["Every transition is moved up by 1.55 eV, which makes the least direct gap 1.89 eV, as in HSE06. The band gap in HSE06 is 1.87 eV, and without phonons nothing is absorbed between the two.", "The transition across r²SCAN+rVV10's least direct gap, at a point near k = (0.61, 0, −0.19), is forbidden or nearly so: its Kane energy 2|p|²/m is under 0.01 eV. The first transition at that point whose mean Kane energy is 1 eV or more lies 2.73 eV higher.", "Some polarisation reaches 1 per μm at 1.91 eV, and at 3.18 eV all of them do, a spread of 1.27 eV. The first polarisation lies along b and the last perpendicular to the ab plane, 90° apart. In between, the strongest absorption falls back to 1.2 per μm, at 2.66 eV.", "Up to 9 eV, the mean ε₂, smoothed by 0.1 eV, has peaks of 3.0 at 3.0 eV, 7.2 at 4.8 eV and 5.9 at 6.1 eV.", "Light of 589 nm lies above the direct gap, so the index there is the real part of a complex one, which we haven't tested and which can change fast with the wavelength. The mean index rises by 0.1669 from 656 to 486 nm, for an Abbe number of 9.2, which doesn't count, since the crystal absorbs at or near those wavelengths.", "Sunlight (AM1.5G) offers 17.8 mA/cm² above the band gap of 1.87 eV, of which a film 500 nm thick on a mirror, with no reflection at its front, absorbs 13.7. With only the radiative loss of a perfect absorber with that gap, a film's efficiency would be 19.7%. That is as uncertain as the absorption near the edge.", "The shift exceeds the gap that it corrects, so the strength of the absorption near the edge is uncertain. Where that absorption is strong, the index is uncertain too, even at long wavelengths. In a magnet one shift for all transitions is crude, and those within an ion's own shell, which colour many such crystals, are missing. With uranium, spin–orbit coupling could lower the edge by anything from almost nothing to about 1.2 eV, and no value from this spectrum is corrected for that. If p, d or f levels of uranium form a band edge, spin–orbit coupling mixes them, which can brighten a weak or forbidden transition, though not one that parity forbids, and can shrink the spread between polarisations. r²SCAN+rVV10 misplaces the f levels of uranium, so the transitions from or to them are unreliable.", "The remaining notes are on the crystal's structure and ground state.", "The magnetic order is undecided, since the lowest states are too close to rank with confidence."]}, "run_times": {"this_property": ["HSE06 single point with band energies, 2 runs (11 atoms, 30 k-points, bands at 8 k-points, spin-polarised): 4.2 to 4.4 min each on 16 vCPUs (AMD EPYC).", "PBEsol+U single point, 2 runs (11 atoms, 12 k-points, spin-polarised): 21 s each on 4 vCPUs (Intel Xeon).", "PBEsol+U search for the lowest filling of the orbitals (11 atoms, 12 k-points, spin-polarised, light settings): 82 s on 4 vCPUs (Intel Xeon).", "r²SCAN+rVV10 single point with independent-particle optics, 2 runs (11 atoms, 160 k-points, spin-polarised): 1.7 min (1 k-point for the optics, 37 empty bands) and 7.3 min (72 empty bands, k·p interpolation between the k-points) on 16 vCPUs.", "Together these used 4.8 vCPU-hours."]}}